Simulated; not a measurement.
{"formula": "TiV4Mn5", "space_group": "P4/mmm", "property": "magnetic ground state among collinear orders", "method": {"name": "r²SCAN", "program": "dft", "known_error": "On metals of V to Ni other than oxides and halides in our tests, it told rightly whether a magnet has a net moment or is an antiferromagnet in 82 of 96, made strong magnets' net moments 14% too large on average, and gave moments to 13 of 22 that have no magnetic order. Its competing phases and elements may have used any of our builds. Put on one zero, their energies agreed within 0.13 meV per atom in nine of ten, but about one magnetic run in fifty ended in another state."}, "notes": ["The moments are spins alone, and a site's is that within a sphere whose radius is about 0.4 of its atom's shortest bond.", "A label such as V1 counts that element's sites, in the structure's order.", "Moments that are too large can reverse the polarisation's sign, as they do in iron.", "In our tests r²SCAN made most magnetic metals' net moments too large, a few by over half. A weak moment can be several times too large, and even a large one may not be real.", "r²SCAN's large moments on V made several metals' volumes over 5% too large in our tests."], "caution": "Some of these results are doubtful; see the notes after them.", "values": {"magnetic_order": "ferrimagnetic", "kind_of_order_is_decided_in_this_method": true, "net_moment_μB_per_formula_unit": 1.51, "magnetisation_T": 0.13, "site_moments_μB": {"Ti": -0.89, "V1": -1.81, "V2": -1.95, "Mn1": 2.6, "Mn2": 2.12, "Mn3": 2.6}, "spin_polarisation_at_fermi_level_percent": -14, "list_of_orders": [{"order": "the ground state's order (spins opposed in all of the Mn2–V1 pairs at 2.53 Å, none of the Mn1–Mn3 pairs at 2.96 Å and none of the Mn2–Mn2 pairs at 3.19 Å)", "energy_meV_per_magnetic_atom": 0}, {"order": "spins opposed in all of the Mn2–V1 pairs at 2.53 Å, none of the Mn1–Mn3 pairs at 2.96 Å and all of the Mn2–Mn2 pairs at 3.19 Å", "energy_meV_per_magnetic_atom": 9.4}, {"order": "spins opposed in all of the Mn2–V1 pairs at 2.53 Å, half of the Mn1–Mn3 pairs at 2.96 Å and all of the Mn2–Mn2 pairs at 3.19 Å (1.8 μB on only 3/4 of the V)", "energy_meV_per_magnetic_atom": 86}]}, "structure": {"cell": {"a": 2.968, "c": 14.949}, "sites": [["Ti", "1a", 0, 0, 0], ["V", "2g", 0, 0, 0.2005], ["V", "2g", 0, 0, 0.4003], ["Mn", "1d", 0.5, 0.5, 0.5], ["Mn", "2h", 0.5, 0.5, 0.1066], ["Mn", "2h", 0.5, 0.5, 0.3021]], "relaxed_in": "r²SCAN", "starting_structure": "a calculated one from the Open Quantum Materials Database"}, "ground_state": {"method": "r²SCAN", "program": "dft", "energy_above_hull_meV_per_atom": 0}, "notes_on_the_results": {"notes": ["By their coarse meshes of k-points, the list's energies can be several meV off.", "The polarisation is averaged over about 0.1 eV, and is negative since it favours the minority spin.", "Spins are opposed in all of the Mn2–V1 pairs at 2.53 Å and in all of the Mn3–V2 pairs at 2.56 Å.", "This is the lowest state found from 81 collinear starts. The list's distances and energies, per V or Mn atom, are from rougher runs with fewer k-points, on the structure relaxed from parallel spins. Some spins of a parallel start turned over by themselves, so there is no relaxed parallel state to compare with. The list leaves out the state without moments, which lies at +189."]}}